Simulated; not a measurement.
{"formula": "SrLaI4", "space_group": "C2/c", "property": "Seebeck coefficient against doping and temperature", "of": {"carriers": "holes"}, "method": {"name": "Boltzmann equation at a constant relaxation time, on r²SCAN's bands with spin–orbit coupling and without rVV10", "program": "The DFT code and BoltzTraP2 26.3.1", "known_error": "In our tests on six undoped semimetals at 300 K, it had the wrong sign in four, and missed the measured coefficients by 9 to 177 μV/K. In later tests with the DFT code on ScAs and WSi₂, whose bands overlap by over 1 eV, it had the right signs, and missed their small coefficients by up to 7 μV/K. In our tests on 18 doped crystals with gaps under 1 eV in r²SCAN, it missed 76 measured coefficients by 24 μV/K in the median, and nine in ten by under 100."}, "notes": ["BoltzTraP2 interpolated the bands from 572 k-points that symmetry leaves distinct, and misses further points near the edges by about 9 meV.", "Each mass is that of one parabolic band with as many holes and the same conductivity or Seebeck coefficient. Those are of the holes alone, and count the undoped crystal's own among them. The Seebeck mass is null where no such band was found.", "While one sign of carrier conducts, the coefficient depends on how the relaxation time changes with energy, and not on its length. The second set of values has scattering in proportion to the density of states, which in doped crystals missed measurements by more, nearly always falling short, and sometimes had the wrong sign. Among undoped semimetals it had the measured sign in CoSi, NbP, NbAs, TaAs and ScAs, but on r²SCAN's bands not in Fe₂VAl.", "Doping only moves the Fermi level in the static crystal's bands, which is crude at 10²¹ per cm³. Phonon drag and polarons are left out, and whether the crystal can be so doped or so heated isn't calculated."], "caution": "Some of these results are doubtful; see the notes after them.", "values": {"net_doping_per_cm3": [1e+18, 1e+19, 1e+20, 1e+21], "seebeck_coefficient_microvolt_per_K": {"300 K": [6, 10, 39, 2], "600 K": [13, 14, 21, 1], "900 K": [17, 17, 17, -2]}, "seebeck_coefficient_with_scattering_by_density_of_states_microvolt_per_K": {"300 K": [22, 29, 67, 4], "600 K": [29, 31, 38, 2], "900 K": [33, 32, 30, -3]}, "seebeck_coefficient_by_axis_microvolt_per_K": {"best conducting": {"300 K": [6, 10, 39, 2], "600 K": [14, 14, 21, 1], "900 K": [18, 18, 17, -2]}, "second": {"300 K": [17, 19, 34, 3], "600 K": [3, 4, 18, 6], "900 K": [-38, -36, -20, 2]}, "third": {"300 K": [-13, -14, -15, -21], "600 K": [-25, -24, -13, -29], "900 K": [-76, -74, -53, -35]}}, "conductivity_over_relaxation_time_1e18_per_ohm_m_s": {"300 K": [42, 42, 48, 57], "600 K": [51, 52, 55, 58], "900 K": [54, 54, 56, 58]}, "conductivity_over_relaxation_time_by_axis_1e18_per_ohm_m_s": {"best conducting": {"300 K": [120, 120, 140, 170], "600 K": [150, 150, 160, 170], "900 K": [160, 160, 170, 170]}, "second": {"300 K": [0.33, 0.33, 0.37, 0.59], "600 K": [0.4, 0.4, 0.42, 0.56], "900 K": [0.48, 0.48, 0.47, 0.53]}, "third": {"300 K": [0.15, 0.15, 0.14, 0.18], "600 K": [0.15, 0.15, 0.15, 0.17], "900 K": [0.18, 0.18, 0.17, 0.15]}}, "undoped_seebeck_coefficient_microvolt_per_K": {"300 K": 6, "600 K": 13, "900 K": 17}, "undoped_seebeck_coefficient_with_scattering_by_density_of_states_microvolt_per_K": {"300 K": 21, "600 K": 29, "900 K": 33}, "undoped_seebeck_coefficient_by_axis_microvolt_per_K": {"best conducting": {"300 K": 6, "600 K": 13, "900 K": 18}, "second": {"300 K": 17, "600 K": 2, "900 K": -38}, "third": {"300 K": -13, "600 K": -25, "900 K": -76}}, "undoped_conductivity_over_relaxation_time_1e18_per_ohm_m_s": {"300 K": 42, "600 K": 51, "900 K": 54}, "undoped_conductivity_over_relaxation_time_by_axis_1e18_per_ohm_m_s": {"best conducting": {"300 K": 120, "600 K": 150, "900 K": 160}, "second": {"300 K": 0.33, "600 K": 0.4, "900 K": 0.48}, "third": {"300 K": 0.15, "600 K": 0.15, "900 K": 0.18}}, "undoped_carriers_of_each_sign_per_cm3": {"300 K": 6.2e+19, "600 K": 1e+20, "900 K": 1.6e+20}, "fermi_level_below_the_valence_band_top_eV": {"300 K": [0.03, 0.03, 0.06, 0.48], "600 K": [0.03, 0.03, 0.07, 0.48], "900 K": [0.05, 0.05, 0.08, 0.48]}, "conductivity_mass_in_electron_masses": {"300 K": [0.084, 0.084, 0.088, 0.49], "600 K": [0.1, 0.1, 0.11, 0.49], "900 K": [0.14, 0.14, 0.15, 0.49]}, "seebeck_mass_in_electron_masses": {"300 K": [1.0, 1.0, 0.85, null], "600 K": [0.6, 0.6, 0.51, null], "900 K": [0.43, 0.42, 0.38, null]}, "highest_power_factor_over_relaxation_time_1e10_W_per_m_K2_s": {"300 K": 8.8, "600 K": 2.7, "900 K": 1.7}, "doping_at_that_power_factor_per_cm3": {"300 K": 1e+20, "600 K": 1e+20, "900 K": 5e+19}, "seebeck_coefficient_at_that_power_factor_microvolt_per_K": {"300 K": 41, "600 K": 22, "900 K": 17}, "overlap_of_these_bands_eV": 0.04}, "structure": {"cell": {"a": 10.236, "b": 14.862, "c": 7.437, "beta": 124.59}, "sites": [["Sr", "4e", 0, 0.1357, 0.25], ["La", "4e", 0, 0.5001, 0.25], ["I", "8f", 0.1234, 0.321, 0.5925], ["I", "8f", 0.1936, 0.0626, 0.7631]], "relaxed_in": "r²SCAN+rVV10", "starting_structure": "a measured one from the Crystallography Open Database"}, "ground_state": {"method": "r²SCAN+rVV10", "program": "dft", "energy_above_hull_meV_per_atom": 0, "magnetic_order": "none"}, "notes_on_the_results": {"notes": ["The undoped crystal's own electrons and holes change the coefficient by 10 μV/K or more up to 10²⁰ per cm³ at 300 K, up to 10²⁰ at 600 K and up to 10²⁰ at 900 K, and the second set's often at heavier doping and lower temperature too. Those values hang on the overlap, and on giving electrons and holes the same relaxation time. r²SCAN can close a real gap.", "The bands have an overlap of 0.04 eV, against a gap or overlap of under 0.05 eV without spin–orbit coupling. A narrow gap or an overlap can change much with the method, and these results with it. r²SCAN puts empty f bands too low and filled ones too high, so these results would be unreliable if the narrow f bands of La lay near a band edge, which this calculation doesn't tell.", "Within 0.3 eV of their top, the valence bands have maxima at the zone-boundary point k = (1, 0, −0.5) (one valley). Here k is in the reciprocal axes of the conventional cell. Valleys with a barrier of under 15 meV between them count as one.", "If the real crystal has a gap, even HSE06 may leave it too narrow or closed, since the structure was relaxed without one, which can move the bonds that set it.", "The undoped values hang on the overlap, and the coefficient above all on the assumption that electrons and holes have the same relaxation time.", "The values without an axis are for grains of all orientations side by side. In so low a symmetry the axes are the conductivity's principal ones, which are found anew at each doping and temperature. It can conduct under 5% as well along the second and along the third as it does at best, so the coefficient there is of little use, and a few carriers of the other sign can set it.", "The highest power factor is sought among the dopings of 10¹⁷ to 10²¹ per cm³ that give the coefficient the carriers' own sign, and leave the Fermi level within 0.5 eV of the overlap. At 300, 600 and 900 K its coefficient is under 100 μV/K in size, so the carriers' own conduction of heat would leave a poor thermoelectric.", "The remaining notes are on the crystal's structure and ground state.", "The ground state's bands, in r²SCAN+rVV10, touch or overlap only slightly, and that functional can close a real gap."]}, "run_times": {"this_property": ["r²SCAN single point, 2 runs (12 atoms): 14 s (3×3×3 k-mesh) and 36 s (80 k-points) on 4 vCPUs (Intel Xeon).", "r²SCAN single point with band energies (12 atoms, 60 k-points, bands at 99 k-points): 54 s on 16 vCPUs (Intel Xeon).", "r²SCAN single point with band energies (12 atoms, 60 k-points, bands at 10 k-points): 44 s on 4 vCPUs (Intel Xeon).", "r²SCAN+SOC single point with band energies, 5 runs (12 atoms, 40 k-points): from 33 s (bands at 27 k-points) to 4.1 min (bands at 188 k-points) on 16 vCPUs (Intel Xeon), summing to 11 min.", "BoltzTraP2, band interpolation and Boltzmann transport (12 atoms, 13 bands, 572 irreducible k-points): 17 s on 4 vCPUs (AMD EPYC).", "BoltzTraP2, band interpolation and search for valleys (12 atoms, 13 bands, 572 irreducible k-points): 12 s on 4 vCPUs (AMD EPYC).", "Together these used 3.2 vCPU-hours."]}}